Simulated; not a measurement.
{"formula": "BaSi2O5", "space_group": "Pnma", "property": "point defect", "of": {"defect": "O vacancy", "site": ["O", "8d", 0.0865, 0.0374, 0.7618]}, "method": {"name": "HSE06 supercell at one k-point, with the atoms held where r²SCAN left them after a search in PBEsol, and corrected for its size", "program": "VASP 6.6.1, with our DFT code for the band gap and the permittivities, and pydefect 0.10.1 for the correction", "known_error": "Seven anion vacancies' levels were 0.5 eV from measured ones on average."}, "notes": ["Only the nearest neighbours are listed, so longer bonds may be left out.", "The remaining notes are on the crystal's structure and ground state.", "The gap in r²SCAN is typically 20 to 30% too narrow, by our tests."], "caution": "Some of these results are doubtful; see the notes after them.", "values": {"host_band_gap_eV": 6.6, "stable_charges": [2, 0], "further_charges_may_be_stable": true, "transition_levels": [{"charges": "+2/0", "above_valence_band_eV": 3.46, "below_conduction_band_eV": 3.15}]}, "structure": {"cell": {"a": 13.56, "b": 7.699, "c": 4.632}, "sites": [["Ba", "4c", 0.0437, 0.25, 0.2155], ["Si", "8d", 0.1834, 0.5481, 0.6378], ["O", "4c", 0.3383, 0.25, 0.0446], ["O", "8d", 0.0865, 0.0374, 0.7618], ["O", "8d", 0.219, 0.0541, 0.3458]], "relaxed_in": "r²SCAN", "starting_structure": "a measured one from the Crystallography Open Database"}, "ground_state": {"method": "r²SCAN", "program": "our DFT code", "energy_above_hull_meV_per_atom": 0, "magnetic_order": "none"}, "notes_on_the_results": {"notes": ["Charges from +2 to 0 were calculated, in a supercell of 128 atoms whose images lie 12.0 Å apart. There, at one mean-value k-point, away from Γ, VASP relaxed eight defect structures with PBEsol, and then, with r²SCAN, the best at each charge that the defect held. A relaxation stops, often at its first step in the second functional, once it is predicted to gain under 4 meV more in the first or 8 meV in the second, and that gain is counted. One that runs out of steps may have up to 50 meV left. The size correction (after Kumagai and Oba) uses a static permittivity of 6.4 to 8.4 by axis. Of three sites it is on the one that is lowest at a charge of +2, by 3.50 and 3.54 eV in PBEsol. Its other charges were started only there, and on another site its levels may differ.", "VASP then ran HSE06 on three of the defect's structures and on the perfect cell, with the atoms held. Those are the states that were stable in r²SCAN or might become so, and the hybrid hasn't tested any other charge. The valence-band top is the perfect cell's highest level, moved by r²SCAN's step from its k-point to the true top, and the gap of 6.6 eV is HSE06's by our DFT code.", "As the Fermi level rises through the gap, the defect's charge goes from +2 to 0. (+2/0) lies 3.46 eV above the valence-band top and 3.15 eV below the conduction-band bottom. It takes more than one electron at once (negative U), and there the charge +1 lies 0.53 eV higher. No negative state was found to be stable in the gap.", "Counting from the valence-band top, the study from r²SCAN's energies, in the same gap, has (+2/0) at 3.36 eV.", "At a charge of +2, one O atom nearby moves 1.0 Å towards the site, and then has 2 Si at 1.67 to 1.69 Å. At a charge of 0, its nearest Si (at first 1.58 Å away) moves about 0.2 Å inwards.", "No run was made at a negative charge, since the search stops where PBEsol shows no level of the defect's own for more electrons, so such a state isn't ruled out.", "HSE06 often makes so wide a gap too narrow, by a few tenths of an eV or, in the widest, by over 2 eV, so levels may lie further from one edge or both than is given, and one just inside the true gap may be missed."]}, "run_times": {"this_property": ["Our DFT code, r²SCAN single point (32 atoms, 24 k-points): 16 s on 4 vCPUs (AMD EPYC).", "Our DFT code, HSE06 single point with band energies (32 atoms, 18 k-points, bands at 1 k-point): 2.4 min on 16 vCPUs (AMD EPYC).", "Our DFT code, r²SCAN single point with band energies (32 atoms, 48 k-points, bands at 4 k-points): 11 s on 16 vCPUs (AMD EPYC).", "Our DFT code, r²SCAN DFPT Γ-point phonons, permittivity and Born charges with their ground state (32 atoms, 24 k-points, further k-points of its own for the field's response): 73 s on 16 vCPUs (AMD EPYC).", "pydefect, finite-size charge corrections, 10 runs: 2 to 4 s each on 4 vCPUs, summing to 28 s.", "Its runs, timed or not, include those on the perfect crystal, and the semilocal search for the defect's structures."]}}